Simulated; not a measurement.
{"property": "migration barrier of a dopant or an impurity", "host": "GeO2", "host_structure": "α-quartz", "guest": "F", "defect": "interstitial F", "charge": -1, "unpaired_electrons": 0, "choice_of_charge": "A rough first look in r²SCAN tried the charges +1 and −1. This one was taken as the lowest of those over part of the gap. It needn't be the stable one at a given Fermi level.", "definition": "The highest point of the lowest path that was found on which the guest can travel without end in at least one direction, counted from the defect's lowest form (a form is a relaxed local minimum), at a fixed charge and spin. As for diffusion in equilibrium, the path needn't pass through that form, though a guest that starts there has to get out of it first. The guest may take a host atom's site while that atom stays beside it (within 3.3 Å for the lowest form, unless the path has a lower one, and about 4.7 Å on the way, or 0.3 Å more in the larger cell). It leaves out the energy to form the defect, and any trapping at others.", "method": "Plane-wave PAW DFT in our DFT code, on the host's r²SCAN lattice, with the supercell fixed and all atoms free. Forms were relaxed from many starts and joined by climbing-image elastic bands, in r²SCAN at 420 eV, in 72 sites with one mean-value k-point. The search then went on from its low forms and hops in 243 sites with the Γ point. In all it took 103 relaxations and 78 bands in r²SCAN. r²SCAN's barrier is from single points on the deciding structures, at 520 eV with one mean-value k-point. HSE06's adds to each of those the change from r²SCAN to HSE06 in the 72-site cell, where both relaxed the forms and the bands. HSE06 had no search of its own. The barrier has no spin polarisation. Single points at 420 eV, with the searches' k-points, then tested the lowest form and the highest saddle against r²SCAN's triplet and, if that lay under 2.5 eV above, against a start with opposite spins. Warnings about magnetism can come from those. A charged cell has a uniform background, and no correction, which would nearly cancel in a barrier. There is no zero-point, thermal, spin–orbit or added dispersion term.", "known_errors": "Against measured barriers of interstitials, r²SCAN missed 13 in covalent semiconductors, mostly silicon, by 0.11 eV on average (at worst 0.75 too low); 5 of H, Li and He in TiO₂, SnO₂ and In₂O₃ by 0.42 eV on average (at worst 1.15 too low); and 10 loosely measured ones, most in nitrides, by 0.43 eV on average (at worst 1.15 too low). HSE06 did about as well. None was of a halogen or in HfO₂, ZrO₂ or Al₂O₃, and a measured barrier can include trapping or be along a harder direction. The search can miss a lower form or path. A second one, with other random starts and twice the effort, moved 3 of 97 barriers by over 0.1 eV. VASP, on the same structures, came within 0.02 eV of 18 r²SCAN barriers of closed-shell defects in hosts with a gap, on average, and 0.11 at worst.", "migration_barrier_eV": {"r2SCAN": 0.22, "HSE06": 0.24}, "r2SCAN_barrier_is_for_travel": "along [0 0 1]", "directions": {"about": "These are r²SCAN's as relaxed, and those by extent count from form A. Directions and planes are in the conventional cell, and stand for their equivalents, which together may span more dimensions than one path does. All but the lowest had a lighter search, and so are upper bounds.", "r2SCAN_barriers_by_extent_of_travel_eV": {"along [0 0 1]": 0.22, "in all three dimensions": 0.41}}, "path": {"about": "Structures and energies here are r²SCAN's as relaxed, before the final single points, and energies count from form A. A letter stands for all of a form's copies by symmetry, and a hop may be taken either way. Up to five of the lowest forms are listed, with those on the path. Other atoms than those named may lie well off their sites.", "forms": {"A": {"r2SCAN_energy_eV": 0.0, "is": "F between the sites. Nearest to the guest are 2 Ge at 1.98 to 2.05 Å and 3 O at 2.34 to 2.44 Å."}, "B": {"r2SCAN_energy_eV": 0.0, "is": "F between the sites. Nearest to the guest are 1 Ge at 1.85 Å."}, "C": {"r2SCAN_energy_eV": 0.12, "is": "F between the sites. Nearest to the guest are 1 Ge at 1.80 Å."}, "D": {"r2SCAN_energy_eV": 0.13, "is": "F between the sites. Nearest to the guest are 1 Ge at 1.91 Å and 1 Ge at 2.21 Å."}}, "hops": [{"hop": 1, "between": ["C", "C"], "largest_moves": "F by 1.7 Å", "r2SCAN_energies_along_it_eV": [0.12, 0.14, 0.22, 0.15, 0.12], "is_the_highest": true}], "a_sequence_of_hops_that_repeats": [1], "at_the_highest_saddle": "Nearest to the guest are 2 Ge at 2.03 Å and 4 O at 2.36 to 2.42 Å.", "r2SCAN_top_of_the_lowest_path_found_that_passes_through_A_as_relaxed_eV": 0.23, "in_HSE06": "Its value is from another path than this one, which comes close in r²SCAN."}, "r2SCAN_as_relaxed_by_sites_in_the_supercell_eV": {"72": 0.22, "243": 0.22, "72, for the larger cell's form and saddle": 0.25}, "structures": {"about": "The cells are the host's r²SCAN ones. The atoms are those within 4.5 Å of the guest, in Å from it, as r²SCAN relaxed them. The saddle needn't lie beside the lowest form.", "space_group": "P3_121 (152)", "conventional_cell_ang": [[4.986, 0.0, 0.0], [-2.493, 4.318, 0.0], [0.0, 0.0, 5.677]], "supercell_ang": [[-7.48, 12.955, 0.0], [-7.48, -12.955, 0.0], [0.0, 8.637, 17.032]], "lowest_form": ["F 0.00 0.00 0.00", "Ge 1.81 -0.80 0.13", "Ge -0.44 -0.54 1.93", "O 1.33 -0.57 1.84", "O -1.61 -1.53 1.02", "O 2.00 0.07 -1.40", "O -1.41 2.06 -0.30", "O 1.33 -2.43 -0.38", "O -1.10 1.03 2.42", "O -0.71 -1.62 -2.33", "Ge -2.16 1.43 -1.72", "Ge -3.03 -0.99 0.22", "O -3.05 0.02 -1.21", "Ge 0.36 -2.86 -1.75", "O -1.08 1.07 -3.06", "O 1.07 3.19 0.64", "Ge -0.58 3.50 0.13", "Ge -0.52 -0.47 -3.63", "Ge 2.92 1.47 -1.80", "O 3.55 -1.05 0.53", "O -0.64 -1.44 3.49", "O 1.86 2.78 -2.29", "O -3.97 -0.16 1.45", "O 3.85 1.90 -0.39", "O 1.12 -0.23 -4.18", "O 1.28 -3.29 2.54", "O -0.67 -4.18 -1.27"], "highest_saddle": ["F 0.00 0.00 0.00", "Ge -0.73 -1.68 0.86", "Ge -0.73 1.69 -0.86", "O -1.72 -0.42 1.56", "O -1.72 0.43 -1.56", "O 0.97 -2.13 0.61", "O 0.97 2.13 -0.62", "O -1.59 -2.40 -0.52", "O -1.60 2.40 0.52", "O 1.52 -1.36 -2.24", "O 1.52 1.36 2.24", "Ge 1.72 -2.48 -0.91", "Ge 1.72 2.48 0.91", "Ge 2.53 0.05 2.78", "Ge 2.53 -0.05 -2.78", "O -1.01 -2.88 2.21", "O -1.01 2.88 -2.21", "O 3.53 -0.41 1.43", "O 3.53 0.42 -1.43", "O 1.45 -1.19 3.35", "O 1.45 1.20 -3.35", "Ge -2.60 0.00 2.96", "Ge -2.60 0.00 -2.96", "Ge -3.27 -2.29 -0.97", "Ge -3.27 2.30 0.96", "O 3.41 -2.65 -0.49", "O 3.41 2.65 0.48", "O 1.13 -4.00 -1.54", "O 1.12 4.00 1.54"]}, "warnings_in_any_run_including_those_set_aside": {"cutoff_below_recommended": "The cutoff of 420 eV is below the recommended 500 eV.", "barrier_in_doubt": "The path is highest at an end point, so it has no barrier, to the accuracy of force_tolerance.", "neb_end_point": "The last end point is at least 0.003 eV higher than another geometry on the same side of the energy maximum, so the barrier from this end point is underestimated.", "lost_moment": "An atom or the cell lost its initial magnetic moment."}, "run_times": ["a first look at one charge, with several r²SCAN relaxations side by side, in our DFT code (73 atoms): 184 s on 16 vCPUs (AMD EPYC).", "a stretch of the search, which is many r²SCAN relaxations and elastic bands, in our DFT code, 3 runs (73 to 244 atoms): 900 to 6,298 s each on 16 vCPUs (AMD EPYC, Intel Xeon).", "r²SCAN single point, in our DFT code, 2 runs (73 atoms): 15 to 16 s each on 16 vCPUs (AMD EPYC).", "r²SCAN single point, at the higher cutoff and on the finer mesh, in our DFT code, 7 runs (244 atoms): 63 to 83 s each on 16 vCPUs (AMD EPYC).", "relaxations in r²SCAN and then in HSE06, in our DFT code, 3 runs (73 atoms): 60 to 76 s each on 16 vCPUs (AMD EPYC).", "elastic bands in r²SCAN and then in HSE06, with their ends' relaxations, in our DFT code, 4 runs (73 atoms): 306 to 470 s each on 16 vCPUs (AMD EPYC).", "HSE06 single point, in our DFT code (73 atoms): 52 s on 16 vCPUs (AMD EPYC).", "r²SCAN single points that test a closed shell against spin-polarised states, in our DFT code, 3 runs (73 to 244 atoms): 45 to 211 s each on 16 vCPUs (AMD EPYC)."]}